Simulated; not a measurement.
{"formula": "Na2LiAlF6", "space_group": "P2_1/c", "property": "surface energy and band edges", "of": {"face": "(0 0 1)", "termination": "half a plane of Na, with F at 0.10 Å beneath it as cut"}, "method": {"name": "r²SCAN on a slab, with HSE06 for the band edges that are marked so", "program": "dft", "known_error": "In our tests on ten faces, ionisation energies were on average 0.4 eV off in HSE06 and 0.8 in r²SCAN, and up to 1.1 and 1.7 too low (MgO), and seven faces' affinities 0.3 and 0.4 eV off on average, and up to 0.9 and 1.2; the surface energy is untested."}, "notes": ["The band edges are the crystal's own, and leave out the face's states in the gap.", "The cut leaves half of one plane on each side, and a face that ends in a whole plane can have very different values.", "The cut breaks 28.7 Na–F (2.30 to 2.59 Å) and 7.2 Li–F (2.00 Å) bonds per nm², for the two new faces together.", "The slab is bare and stoichiometric. A learned potential (PET-OMat) chose its cut and starting positions, from which r²SCAN relaxed it, with its middle held. A reconstruction may have been missed.", "The remaining notes are on the crystal's structure and ground state.", "The gap of a halide in r²SCAN is typically 25 to 35% too narrow, by our tests."], "caution": "Some of these results are doubtful; see the notes after them.", "structure": {"cell": {"a": 5.222, "b": 5.338, "c": 9.063, "beta": 125.05}, "sites": [["Na", "4e", 0.239, 0.0468, 0.7497], ["Li", "2a", 0, 0, 0], ["Al", "2d", 0.5, 0, 0.5], ["F", "4e", 0.1816, 0.1935, 0.4605], ["F", "4e", 0.2674, 0.7225, 0.457], ["F", "4e", 0.3432, 0.0217, 0.2636]], "relaxed_in": "r²SCAN", "starting_structure": "a measured one from the Crystallography Open Database", "slab": {"atoms": 60, "thickness_A": 22.3, "surface_cell": {"a": 5.22, "b": 5.34, "gamma": 90.0}}}, "values": {"surface_energy_J_per_m2": 0.62, "ionisation_energy_eV": 7.98, "electron_affinity_eV": -0.57, "ionisation_energy_hse06_eV": 9.11, "electron_affinity_hse06_eV": -0.82, "filled_surface_states_above_valence_top_eV": 0.35, "tensile_surface_stress_averaged_over_directions_N_per_m": 0.6, "outer_atoms_move_out_from_slab_middle_A": {"Na": -0.28}}, "ground_state": {"method": "r²SCAN", "program": "dft", "energy_above_hull_meV_per_atom": 0, "magnetic_order": "none"}, "notes_on_the_results": {"notes": ["The slab's lowest empty level lies 1.1 eV below the crystal's conduction band. It isn't counted as a state of the face, since it is bound by under 0.7 eV, if at all, and so probably spreads into the vacuum.", "The gap is wider than any in our tests, so the band edges may be off by more than in those.", "Another cut of this face gives 0.7 J/m², as the mean of its two sides.", "The remaining notes are on the crystal's structure and ground state.", "Learned potentials relaxed some other structures of this formula and put them higher, and DFT didn't calculate them, so one may still be lower."]}, "run_times": {"this_property": ["The learned potential PET-OMat, first guess at the structure, which DFT may not use (20 atoms): 8 s on 4 vCPUs (AMD EPYC).", "The learned potential PET-OMat, screening and relaxations of candidate slabs, 4 runs (at most 128 atoms): from 79 s (1 face) to 9.8 min (14 faces) on 16 vCPUs (AMD EPYC), summing to 14 min.", "r²SCAN relaxation in a fixed cell, 8 runs (cell with vacuum): from 18 s (40 atoms, 9 k-points, 6 steps) to 34 s (60 atoms, 12 k-points, 6 steps) on 16 vCPUs (AMD EPYC), summing to 3.2 min.", "r²SCAN single point, 10 runs (cell with vacuum): from 9 s (40 atoms, 16 k-points) to 27 s (60 atoms, 16 k-points) on 16 vCPUs (AMD EPYC), summing to 3.0 min.", "r²SCAN single point, 6 runs: from 10 s (20 atoms, 60 k-points) to 26 s (40 atoms, 6 k-points, cell with vacuum) on 4 vCPUs (AMD EPYC), summing to 1.7 min.", "r²SCAN single point with band energies, 4 runs (60 atoms, cell with vacuum): from 49 s (12 k-points, bands at 22 k-points) to 70 s (16 k-points, bands at 38 k-points) on 16 vCPUs (AMD EPYC), summing to 3.9 min.", "r²SCAN single point with band energies, 2 runs (20 atoms, bands at 1 k-point): 7 s (24 k-points) and 9 s (36 k-points) on 4 vCPUs (AMD EPYC).", "HSE06 single point with band energies (20 atoms, 24 k-points, bands at 2 k-points): 15 s on 16 vCPUs (AMD EPYC).", "HSE06 single point, 4 runs (40 atoms, cell with vacuum): from 29 s to 42 s (both of those: 9 k-points) on 16 vCPUs (AMD EPYC), summing to 2.4 min.", "Together these used 7.4 vCPU-hours.", "These runs were for 4 cuts of its faces together."]}}